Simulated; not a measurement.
{"formula": "RuAl2", "space_group": "Fddd", "property": "lattice thermal conductivity", "of": {"temperature_K": 300}, "method": {"name": "the phonons' Boltzmann equation with three-phonon, four-phonon and isotope scattering, and wave-like tunnelling between branches, on forces from r²SCAN", "program": "The DFT code, phono3py 4.13 and FourPhonon 1.3, with our own scripts for the force constants", "known_error": "In our test of r²SCAN near 300 K on 44 crystals that are bonded in three dimensions, it lay typically 13% above single crystals' measured values and 50% above polycrystals', and one in ten was off by a factor of 2."}, "notes": ["The conductivity is a mean over directions, for the perfect lattice as it is at 0 K, whether or not that survives to this temperature.", "The force constants were fitted to the forces in 156 randomly displaced supercells, without the long-range forces of Born charges, for which the crystal's gap in r²SCAN is too narrow.", "The strongest bonds set the cubic forces' share, which says little of a loosely held atom.", "The carriers' medians are weighted by the heat that each mode carries, and that of the free path needn't be the product of the other two. These medians follow whichever modes still carry the heat, so more scattering can raise them.", "Branches are counted from the lowest at each wavevector.", "The phonons' mesh has 2,156 wavevectors, and a listed mode's share of the heat is that of all its equivalent wavevectors together. The modes nearest Γ also stand for the longer waves that the mesh misses, so their shares, and those of the lowest frequencies, depend on the mesh.", "Tunnelling between branches is in the conductivity, and is left out of the shares of the heat and of the medians. Tunnelling isn't calculated again for any figure in grains, with one isotope or without four-phonon scattering.", "The grains' walls are taken to scatter every phonon.", "Wavevectors q are in the reciprocal axes of the conventional cell.", "The remaining notes are on the crystal's structure and ground state.", "In an intermetallic compound, boride, carbide or silicide of a transition metal, the gap in r²SCAN can be too wide as well as too narrow."], "structure": {"origin_choice": 2, "cell": {"a": 4.706, "b": 7.979, "c": 8.783}, "sites": [["Ru", "8a", 0.125, 0.125, 0.125], ["Al", "16f", 0.125, 0.454, 0.125]], "relaxed_in": "r²SCAN", "starting_structure": "a calculated one from the Materials Project"}, "values": {"conductivity_W_per_m_K": 18, "conductivity_by_axis_W_per_m_K": {"a": 18, "b": 16, "c": 18}, "isotopically_pure_conductivity_W_per_m_K": 18, "conductivity_in_100_nm_grains_W_per_m_K": 12, "lattice_thermal_diffusivity_mm2_per_s": 6.8, "isochoric_heat_capacity_MJ_per_m3_K": 2.58, "heat_carriers": {"median_free_path_nm": 40, "median_speed_km_per_s": 3.8, "median_lifetime_ps": 9.3, "percent_of_heat_capacity_that_carries_half_the_heat": 2.2}, "frequency_below_which_heat_is_carried_cm-1": {"50%": 112, "90%": 264}, "percent_of_heat_by_frequency_cm-1": {"0 to 50": 16, "50 to 100": 28, "100 to 150": 27, "150 to 200": 11, "200 to 250": 6, "250 to 300": 4, "300 to 350": 3, "over 350": 4}, "percent_of_heat_by_branch": {"1": 27, "2": 22, "3": 27, "4": 3, "5": 3, "6": 2, "7 to 18": 16}, "modes_that_carry_the_most_heat": [{"branch": 3, "at": "q = (0, 1/7, 1/7)", "equivalent_wavevectors": 4, "frequency_cm-1": 55, "speed_km_per_s": 6.7, "lifetime_ps": 59, "percent_of_heat": 2.2}, {"branch": 3, "at": "q = (1/11, 1/7, 1/7)", "equivalent_wavevectors": 8, "frequency_cm-1": 71, "speed_km_per_s": 6.7, "lifetime_ps": 25, "percent_of_heat": 1.7}, {"branch": 3, "at": "q = (0, 0, 1/7)", "equivalent_wavevectors": 2, "frequency_cm-1": 43, "speed_km_per_s": 7.8, "lifetime_ps": 58, "percent_of_heat": 1.5}, {"branch": 3, "at": "q = (1/11, 0, 0)", "equivalent_wavevectors": 2, "frequency_cm-1": 47, "speed_km_per_s": 7.1, "lifetime_ps": 51, "percent_of_heat": 1.4}, {"branch": 2, "at": "q = (0, 0, 1/7)", "equivalent_wavevectors": 2, "frequency_cm-1": 24, "speed_km_per_s": 4.4, "lifetime_ps": 140, "percent_of_heat": 1.2}, {"branch": 3, "at": "q = (0, 1/7, 0)", "equivalent_wavevectors": 2, "frequency_cm-1": 43, "speed_km_per_s": 7.1, "lifetime_ps": 46, "percent_of_heat": 1.1}, {"branch": 3, "at": "q = (1/11, 0, 1/7)", "equivalent_wavevectors": 4, "frequency_cm-1": 62, "speed_km_per_s": 7.0, "lifetime_ps": 26, "percent_of_heat": 1.1}, {"branch": 1, "at": "q = (1/11, 1/7, 1/7)", "equivalent_wavevectors": 8, "frequency_cm-1": 45, "speed_km_per_s": 4.3, "lifetime_ps": 37, "percent_of_heat": 1.1}], "heat_capacity_weighted_anharmonic_linewidth_percent_of_frequency": 0.72, "cubic_forces_at_classical_thermal_displacements_percent_of_harmonic": 11, "four_phonon_percent_of_heat_carrying_phonons_scattering": 3, "tunnelling_percent_of_conductivity": 2}, "measured": ["Measured: thermal conductivity 13 W/(m K) (polycrystal, 89% dense, 295 K, total conductivity of a poor electrical conductor)."], "ground_state": {"method": "r²SCAN", "program": "dft", "energy_above_hull_meV_per_atom": 0, "magnetic_order": "none"}, "notes_on_the_results": {"notes": ["The conductivity would be 3% higher without four-phonon scattering, and unchanged in the relaxation-time approximation.", "Our own correction for the longest sound waves, which phono3py's mesh samples poorly, gives 8% of the conductivity.", "A separate calculation of its harmonic spectrum, by frozen waves, found no imaginary mode at its own wavevectors."]}, "run_times": {"this_property": ["Drawing of randomly displaced supercells: 1 s on 4 vCPUs (AMD EPYC).", "r²SCAN single point, 146 runs: from 6 s (18 atoms, 18 k-points) to 35 s (30 atoms, 16 k-points) on 4 vCPUs, summing to 46 min.", "r²SCAN single point, 14 runs (30 atoms): from 5 s (24 k-points) to 28 s (50 k-points) on 16 vCPUs, summing to 2.2 min.", "phono3py and FourPhonon, phonon Boltzmann transport with three-phonon scattering and randomly sampled four-phonon processes, after a fit of force constants to given forces (6 atoms, 2,156 three-phonon q-points): 5.5 min on 16 vCPUs (AMD EPYC).", "Together these used 5.1 vCPU-hours."]}}